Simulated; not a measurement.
{"material": "TiRe on SiGe(001)", "family": "metallic compounds on silicon and germanium", "design": {"semiconductor": "SiGe", "face": "(001)", "contact": "TiRe"}, "name": "TiRe on SiGe(001)", "semiconductor": "SiGe", "semiconductor_face": "(001)", "contact": "TiRe", "contact_structure": "relaxed from COD 1523516", "contact_space_group": "Pm-3m", "spin": "none, so any magnetic order is left out", "terminating_element": null, "segregated_element": null, "method": "Periodic cells of alternating semiconductor and contact, each with two interfaces and its own orientation of the contact, which takes the strain. The learned potential PET-MAD chose each cell's endings and arrangement. Our DFT code then relaxed all but the semiconductor's middle in r²SCAN (PAW, 480 eV). A barrier joins r²SCAN's Fermi level to the bulk's HSE06 band edges through the electrostatic potential in that middle, with spin–orbit coupling in the valence edge. It and the interface energy are means of the cell's two interfaces. The interface energy is against the bulk semiconductor and the strained contact, whose strain energy is the learned potential's, at the chemical potentials given, which are in the middle of any range that is left free, and against the pure element for any added atoms. That with no reservoir has each cell at the potentials that favour it least, of those that the two crystals allow. A relaxation has settled once its forces are under 0.12 eV/Å and the next step promises under 0.03 eV, or once they are under 0.35 eV/Å and two steps have gained under 0.03 eV.", "check_against_measurements": {"summary": "This method failed its comparison with measurements on such contacts. Against published barriers of 12 compound contacts on Si and Ge, half of them sputtered nitrides and most with one reading, it was 0.30 eV off (root mean square). The difference between two contacts was 0.36 eV off, which is worse than the 0.26 eV of predicting none, and had the right sign in only 7 of 18 pairs that differ by 0.2 eV or more. Three of the nitrides, including the worst miss, had an amorphous layer at the interface, which the calculation lacks, but it fails without them too. SiGe and interface energies are unchecked. So these values are this method's, and aren't known to be a real contact's.", "properties": {}}, "notes": ["every interface is clean and at 0 K; the search lets the outer 3 to 4 Å of each crystal mix, which for a reactive metal can take up most or all of the contact, as that may be only 11 Å thick", "the search is short and can miss the lowest arrangement, and the barriers have no image lowering or band bending", "the k-mesh is shifted to leave out the zone's centre, so states at a band's very edge aren't sampled; a negative barrier means that the Fermi level lies in the band, and its size is rough", "VASP supplied the band edges' small steps from the k-mesh to the true extrema, and the spin–orbit shift", "SiGe is an ordered crystal, which stands for the alloy with equal parts"], "caution": "Some of these results are doubtful; see the notes after them.", "electron_barrier_eV": 0.52, "hole_barrier_eV": 0.52, "hse06_band_gap_eV": 1.03, "interface_energy_J_per_m2": 0.39, "interface_energy_with_no_reservoir_J_per_m2": 0.74, "values_are": "means over the cells", "cells_without_a_result": 0, "barrier_standard_error_eV": 0.1, "barrier_standard_error_is": "from the 0.14 eV by which such a contact's cells usually scatter", "chemical_potentials_against_the_elements_eV": {"Si": 0.01, "Ge": 0.01, "Ti": -0.44, "Re": -0.44}, "cells": [{"contact_face": "(100)", "contact_strains_percent": [-0.1, -0.1], "area_angstrom2": 76.9, "formula": "Ge40Re32Si43Ti40", "electron_barrier_eV": 0.48, "hole_barrier_eV": 0.55, "interface_energy_J_per_m2": 0.47, "depth_of_the_deepest_atom_whose_bonding_differs_from_the_bulks_angstrom": 4.3, "k_mesh": [4, 4, 1], "largest_force_eV_per_angstrom": 0.09, "relaxation_settled": true, "thickest_mixed_layer_angstrom": 2.6, "contact_atoms": 72, "contact_atoms_over_3.6_angstrom_from_the_semiconductors": 40, "structure_from_the_learned_potential": {"lattice_angstrom": [[3.921, 7.841, 0.0], [-7.841, 3.921, 0.0], [0.541, 1.775, 36.617]], "species": ["Ti", "Ti", "Ti", "Ti", "Ti", "Ti", "Ti", "Ti", "Re", "Re", "Re", "Re", "Re", "Re", "Re", "Re", "Si", "Si", "Ti", "Ti", "Ti", "Ti", "Ti", "Ti", "Si", "Si", "Si", "Ge", "Ge", "Ti", "Ge", "Ge", "Ge", "Si", "Si", "Si", "Si", "Si", "Ge", "Ge", "Ge", "Ge", "Ge", "Si", "Si", "Si", "Si", "Si", "Ge", "Ge", "Ge", "Ge", "Ge", "Si", "Si", "Si", "Si", "Si", "Ge", "Ge", "Ge", "Ge", "Ge", "Si", "Si", "Si", "Si", "Si", "Ge", "Ge", "Ge", "Ge", "Ge", "Si", "Si", "Si", "Si", "Si", "Ge", "Ge", "Ge", "Ge", "Ge", "Si", "Si", "Si", "Si", "Si", "Ge", "Ge", "Ge", "Ge", "Ge", "Si", "Si", "Si", "Si", "Si", "Ge", "Ge", "Ti", "Ge", "Ge", "Ge", "Si", "Si", "Si", "Ti", "Ti", "Ti", "Ti", "Ti", "Ti", "Ti", "Ti", "Re", "Re", "Re", "Re", "Re", "Re", "Re", "Re", "Ti", "Ti", "Ti", "Ti", "Ti", "Ti", "Ti", "Ti", "Re", "Re", "Re", "Re", "Re", "Re", "Re", "Re", "Ti", "Ti", "Ti", "Ti", "Ti", "Ti", "Ti", "Ti", "Re", "Re", "Re", "Re", "Re", "Re", "Re", "Re"], "cartesian_positions_angstrom": [[-4.151, 7.311, -16.076], [-6.118, 3.399, -16.054], [-0.247, 5.366, -16.026], [-1.222, 8.299, -16.03], [0.748, 2.41, -16.013], [2.697, 6.333, -16.01], [-2.17, 1.432, -15.997], [-3.161, 4.38, -16.0], [-5.12, 5.356, -14.497], [-3.193, 9.276, -14.496], [-4.13, 2.406, -14.478], [1.725, 4.336, -14.45], [-2.234, 6.368, -14.424], [0.718, 7.353, -14.38], [-1.194, 3.4, -14.353], [-0.212, 0.427, -14.349], [-6.02, 3.388, -13.229], [-4.156, 7.285, -13.169], [-0.295, 5.457, -13.021], [-2.172, 1.466, -12.927], [-1.406, 8.474, -12.929], [2.689, 6.078, -12.905], [0.923, 2.4, -12.895], [-3.438, 4.374, -12.753], [-0.069, 0.143, -11.77], [0.649, 7.46, -11.744], [-1.179, 3.564, -11.752], [-3.609, 2.297, -10.714], [-3.909, 6.035, -10.649], [-5.674, 3.914, -10.572], [-3.964, 9.578, -10.56], [-0.043, 5.652, -10.324], [-0.019, 2.015, -10.229], [-1.942, 9.702, -9.191], [-2.063, 5.924, -9.068], [-5.752, 5.963, -9.022], [1.99, 5.822, -9.034], [-2.023, 1.953, -8.937], [-5.872, 3.889, -7.682], [-1.936, 7.838, -7.652], [-1.989, 3.967, -7.634], [1.932, 7.79, -7.632], [-5.854, 7.866, -7.565], [-0.003, 7.842, -6.235], [-3.934, 3.916, -6.252], [-3.885, 7.85, -6.229], [-0.001, -0.003, -6.279], [-0.021, 3.924, -6.241], [-3.921, 1.96, -4.852], [-3.921, 5.881, -4.852], [-3.921, 9.802, -4.852], [0.0, 1.96, -4.852], [0.0, 5.881, -4.852], [1.96, 5.881, -3.465], [-1.96, 1.96, -3.465], [-1.96, 5.881, -3.465], [-1.96, 9.802, -3.465], [-5.881, 5.881, -3.465], [1.96, 7.841, -2.079], [-1.96, 3.921, -2.079], [-1.96, 7.841, -2.079], [-5.881, 3.921, -2.079], [1.96, 3.921, -2.079], [-3.921, 7.841, -0.693], [0.0, 0.0, -0.693], [0.0, 3.921, -0.693], [0.0, 7.841, -0.693], [-3.921, 3.921, -0.693], [-3.921, 9.802, 0.693], [0.0, 1.96, 0.693], [0.0, 5.881, 0.693], [-3.921, 1.96, 0.693], [-3.921, 5.881, 0.693], [-1.96, 5.881, 2.079], [-1.96, 9.802, 2.079], [-5.881, 5.881, 2.079], [1.96, 5.881, 2.079], [-1.96, 1.96, 2.079], [-1.96, 7.841, 3.465], [-5.881, 3.921, 3.465], [1.96, 3.921, 3.465], [1.96, 7.841, 3.465], [-1.96, 3.921, 3.465], [0.0, 3.921, 4.852], [0.0, 7.841, 4.852], [-3.921, 3.921, 4.852], [-3.921, 7.841, 4.852], [0.0, 0.0, 4.852], [0.043, 5.924, 6.228], [-3.998, 1.973, 6.3], [-3.887, 5.866, 6.255], [-3.867, 9.796, 6.25], [-0.051, 1.928, 6.183], [-5.929, 5.518, 7.525], [2.025, 5.906, 7.593], [-1.887, 6.08, 7.623], [-2.014, 2.058, 7.638], [-2.02, 9.751, 7.826], [1.768, 3.773, 8.536], [-1.579, 4.154, 8.901], [0.033, 2.025, 9.204], [-1.869, 7.84, 9.332], [-6.434, 3.621, 9.445], [1.423, 8.907, 9.866], [2.209, 6.4, 9.917], [-3.71, 4.159, 10.088], [-4.404, 7.156, 10.092], [1.191, 4.253, 11.194], [-0.702, 9.969, 11.249], [-3.571, 9.21, 11.297], [-2.52, 6.106, 11.332], [0.202, 7.131, 11.317], [-5.599, 5.212, 11.339], [-1.648, 3.168, 11.347], [3.356, 8.137, 11.373], [-4.576, 7.174, 12.705], [2.256, 6.161, 12.74], [-3.627, 4.182, 12.749], [0.316, 2.264, 12.766], [1.268, 9.074, 12.792], [-1.669, 8.122, 12.832], [-2.597, 11.048, 12.817], [-0.676, 5.167, 12.825], [1.292, 4.203, 14.348], [-3.627, 9.097, 14.374], [-0.67, 10.076, 14.384], [-5.568, 5.196, 14.373], [-2.642, 6.151, 14.39], [0.31, 7.138, 14.391], [-1.662, 3.206, 14.392], [3.245, 8.118, 14.392], [-1.655, 8.112, 15.93], [-0.67, 5.167, 15.928], [2.266, 6.152, 15.916], [-4.6, 7.136, 15.901], [-3.614, 4.194, 15.916], [1.291, 9.095, 15.928], [0.308, 2.239, 15.919], [-2.636, 11.061, 15.921], [-2.631, 6.148, 17.49], [-1.65, 3.212, 17.5], [1.285, 4.193, 17.481], [-5.574, 5.176, 17.478], [-0.67, 10.077, 17.483], [0.308, 7.132, 17.487], [3.246, 8.115, 17.491], [-3.616, 9.091, 17.472], [-1.645, 8.104, 19.038], [-0.668, 5.169, 19.078], [2.254, 6.155, 19.045], [-4.594, 7.126, 19.039], [-3.597, 4.19, 19.053], [1.292, 9.093, 19.073], [0.305, 2.23, 19.068], [-2.638, 11.057, 19.036]]}, "structure_relaxed_in_r2scan": {"lattice_angstrom": [[3.921, 7.841, 0.0], [-7.841, 3.921, 0.0], [0.537, 1.811, 36.6]], "species": ["Ti", "Ti", "Ti", "Ti", "Ti", "Ti", "Ti", "Ti", "Re", "Re", "Re", "Re", "Re", "Re", "Re", "Re", "Si", "Si", "Ti", "Ti", "Ti", "Ti", "Ti", "Ti", "Si", "Si", "Si", "Ge", "Ge", "Ti", "Ge", "Ge", "Ge", "Si", "Si", "Si", "Si", "Si", "Ge", "Ge", "Ge", "Ge", "Ge", "Si", "Si", "Si", "Si", "Si", "Ge", "Ge", "Ge", "Ge", "Ge", "Si", "Si", "Si", "Si", "Si", "Ge", "Ge", "Ge", "Ge", "Ge", "Si", "Si", "Si", "Si", "Si", "Ge", "Ge", "Ge", "Ge", "Ge", "Si", "Si", "Si", "Si", "Si", "Ge", "Ge", "Ge", "Ge", "Ge", "Si", "Si", "Si", "Si", "Si", "Ge", "Ge", "Ge", "Ge", "Ge", "Si", "Si", "Si", "Si", "Si", "Ge", "Ge", "Ti", "Ge", "Ge", "Ge", "Si", "Si", "Si", "Ti", "Ti", "Ti", "Ti", "Ti", "Ti", "Ti", "Ti", "Re", "Re", "Re", "Re", "Re", "Re", "Re", "Re", "Ti", "Ti", "Ti", "Ti", "Ti", "Ti", "Ti", "Ti", "Re", "Re", "Re", "Re", "Re", "Re", "Re", "Re", "Ti", "Ti", "Ti", "Ti", "Ti", "Ti", "Ti", "Ti", "Re", "Re", "Re", "Re", "Re", "Re", "Re", "Re"], "cartesian_positions_angstrom": [[-4.121, 7.282, -16.056], [-6.099, 3.37, -16.028], [-0.226, 5.344, -16.039], [-1.196, 8.269, -16.017], [0.765, 2.387, -16.007], [2.721, 6.307, -16.012], [-2.151, 1.411, -16.005], [-3.133, 4.354, -15.998], [-5.109, 5.336, -14.487], [-3.176, 9.251, -14.47], [-4.115, 2.39, -14.462], [1.744, 4.311, -14.456], [-2.209, 6.338, -14.411], [0.752, 7.338, -14.386], [-1.161, 3.382, -14.332], [-0.193, 0.393, -14.344], [-6.002, 3.38, -13.196], [-4.135, 7.274, -13.191], [-0.255, 5.444, -13.06], [-2.134, 1.458, -12.957], [-1.352, 8.473, -12.927], [2.735, 6.021, -12.916], [0.976, 2.374, -12.898], [-3.392, 4.402, -12.798], [-0.089, 0.13, -11.76], [0.739, 7.432, -11.752], [-1.166, 3.584, -11.706], [-3.588, 2.36, -10.762], [-3.9, 5.979, -10.648], [-5.696, 3.887, -10.572], [-4.013, 9.576, -10.505], [-0.055, 5.667, -10.348], [-0.034, 1.992, -10.227], [-2.01, 9.708, -9.152], [-2.064, 5.91, -9.066], [-5.745, 5.975, -8.993], [1.945, 5.873, -9.006], [-2.04, 1.945, -8.945], [-5.881, 3.911, -7.664], [-1.945, 7.83, -7.648], [-1.985, 3.952, -7.63], [1.908, 7.815, -7.601], [-5.874, 7.894, -7.567], [-0.018, 7.843, -6.22], [-3.932, 3.913, -6.247], [-3.897, 7.848, -6.233], [-0.013, 0.004, -6.266], [-0.026, 3.922, -6.234], [-3.921, 1.96, -4.852], [-3.921, 5.881, -4.852], [-3.921, 9.802, -4.852], [0.0, 1.96, -4.852], [0.0, 5.881, -4.852], [1.96, 5.881, -3.465], [-1.96, 1.96, -3.465], [-1.96, 5.881, -3.465], [-1.96, 9.802, -3.465], [-5.881, 5.881, -3.465], [1.96, 7.841, -2.079], [-1.96, 3.921, -2.079], [-1.96, 7.841, -2.079], [-5.881, 3.921, -2.079], [1.96, 3.921, -2.079], [-3.921, 7.841, -0.693], [0.0, 0.0, -0.693], [0.0, 3.921, -0.693], [0.0, 7.841, -0.693], [-3.921, 3.921, -0.693], [-3.921, 9.802, 0.693], [0.0, 1.96, 0.693], [0.0, 5.881, 0.693], [-3.921, 1.96, 0.693], [-3.921, 5.881, 0.693], [-1.96, 5.881, 2.079], [-1.96, 9.802, 2.079], [-5.881, 5.881, 2.079], [1.96, 5.881, 2.079], [-1.96, 1.96, 2.079], [-1.96, 7.841, 3.465], [-5.881, 3.921, 3.465], [1.96, 3.921, 3.465], [1.96, 7.841, 3.465], [-1.96, 3.921, 3.465], [0.0, 3.921, 4.852], [0.0, 7.841, 4.852], [-3.921, 3.921, 4.852], [-3.921, 7.841, 4.852], [0.0, 0.0, 4.852], [0.033, 5.929, 6.234], [-4.053, 1.976, 6.284], [-3.881, 5.86, 6.254], [-3.885, 9.795, 6.255], [-0.074, 1.932, 6.173], [-5.923, 5.494, 7.494], [2.008, 5.814, 7.608], [-1.89, 6.059, 7.638], [-2.074, 2.093, 7.585], [-2.046, 9.754, 7.837], [1.743, 3.705, 8.586], [-1.59, 4.124, 8.912], [-0.03, 1.982, 9.07], [-1.846, 7.835, 9.333], [-6.404, 3.618, 9.495], [1.438, 8.906, 9.864], [2.25, 6.369, 9.903], [-3.711, 4.134, 10.1], [-4.35, 7.237, 10.102], [1.218, 4.248, 11.245], [-0.664, 9.926, 11.25], [-3.553, 9.251, 11.34], [-2.5, 6.099, 11.358], [0.197, 7.11, 11.312], [-5.56, 5.255, 11.355], [-1.611, 3.168, 11.375], [3.388, 8.16, 11.376], [-4.545, 7.188, 12.713], [2.279, 6.17, 12.741], [-3.603, 4.195, 12.748], [0.341, 2.271, 12.787], [1.296, 9.075, 12.774], [-1.637, 8.125, 12.824], [-2.566, 11.069, 12.809], [-0.651, 5.177, 12.817], [1.315, 4.208, 14.355], [-3.601, 9.116, 14.37], [-0.638, 10.089, 14.369], [-5.543, 5.205, 14.376], [-2.617, 6.159, 14.39], [0.339, 7.149, 14.371], [-1.635, 3.221, 14.383], [3.274, 8.128, 14.379], [-1.632, 8.124, 15.926], [-0.652, 5.188, 15.925], [2.293, 6.166, 15.91], [-4.575, 7.153, 15.915], [-3.593, 4.205, 15.919], [1.308, 9.105, 15.915], [0.333, 2.248, 15.923], [-2.616, 11.071, 15.924], [-2.614, 6.161, 17.492], [-1.628, 3.22, 17.485], [1.303, 4.206, 17.48], [-5.557, 5.188, 17.491], [-0.651, 10.087, 17.475], [0.33, 7.141, 17.477], [3.267, 8.131, 17.487], [-3.6, 9.105, 17.476], [-1.633, 8.124, 19.028], [-0.654, 5.177, 19.062], [2.28, 6.163, 19.038], [-4.575, 7.133, 19.038], [-3.587, 4.206, 19.035], [1.311, 9.108, 19.054], [0.33, 2.244, 19.057], [-2.612, 11.064, 19.038]]}}, {"contact_face": "(110)", "contact_strains_percent": [-0.1, -5.8], "area_angstrom2": 76.9, "formula": "Ge40Re31Si45Ti38", "electron_barrier_eV": 0.55, "hole_barrier_eV": 0.48, "interface_energy_J_per_m2": 0.31, "rough_electron_barriers_at_the_semiconductors_upper_and_lower_faces_from_the_field_in_its_middle_eV": [0.47, 0.63], "depth_of_the_deepest_atom_whose_bonding_differs_from_the_bulks_angstrom": 4.1, "k_mesh": [4, 4, 1], "largest_force_eV_per_angstrom": 0.036, "relaxation_settled": true, "thickest_mixed_layer_angstrom": 2.5, "contact_atoms": 69, "contact_atoms_over_3.6_angstrom_from_the_semiconductors": 31, "structure_from_the_learned_potential": {"lattice_angstrom": [[3.921, 7.841, 0.0], [-7.841, 3.921, 0.0], [2.436, 0.264, 35.693]], "species": ["Ti", "Ti", "Ti", "Ti", "Ti", "Ti", "Re", "Re", "Re", "Re", "Re", "Re", "Si", "Si", "Si", "Ti", "Ti", "Re", "Re", "Ti", "Re", "Ti", "Ti", "Ti", "Ge", "Ti", "Ge", "Si", "Ge", "Si", "Ge", "Ge", "Si", "Si", "Si", "Si", "Si", "Ge", "Ge", "Ge", "Ge", "Ge", "Si", "Si", "Si", "Si", "Si", "Ge", "Ge", "Ge", "Ge", "Ge", "Si", "Si", "Si", "Si", "Si", "Ge", "Ge", "Ge", "Ge", "Ge", "Si", "Si", "Si", "Si", "Si", "Ge", "Ge", "Ge", "Ge", "Ge", "Si", "Si", "Si", "Si", "Si", "Ge", "Ge", "Ge", "Ge", "Ge", "Si", "Si", "Si", "Si", "Si", "Ge", "Ge", "Ge", "Ge", "Ge", "Si", "Si", "Si", "Si", "Si", "Ge", "Ge", "Ge", "Ge", "Ge", "Ti", "Si", "Si", "Si", "Ti", "Ti", "Ti", "Ti", "Re", "Re", "Ti", "Re", "Re", "Ti", "Si", "Si", "Re", "Re", "Re", "Re", "Ti", "Ti", "Re", "Re", "Ti", "Ti", "Ti", "Ti", "Re", "Re", "Re", "Re", "Re", "Re", "Ti", "Ti", "Ti", "Ti", "Ti", "Ti", "Re", "Re", "Re", "Re", "Re", "Re", "Ti", "Ti", "Ti", "Ti", "Ti", "Ti"], "cartesian_positions_angstrom": [[0.689, 8.797, -15.257], [3.371, 7.472, -15.233], [-1.815, 10.061, -15.229], [1.373, 3.552, -15.155], [-3.815, 6.16, -15.084], [-1.22, 4.865, -15.091], [-6.109, 4.83, -15.071], [-0.913, 2.243, -15.063], [-1.564, 7.47, -15.042], [1.093, 6.166, -15.035], [-3.503, 3.571, -15.013], [-4.147, 8.788, -15.006], [1.899, 8.193, -13.209], [-3.032, 10.653, -13.163], [-5.223, 6.879, -13.005], [0.341, 1.494, -12.964], [-0.236, 6.753, -12.904], [-0.489, 9.43, -12.818], [-2.603, 5.557, -12.768], [-2.183, 2.963, -12.773], [0.174, 4.119, -12.694], [2.424, 5.619, -12.727], [-4.818, 4.198, -12.676], [-2.85, 8.116, -12.688], [-7.064, 4.099, -10.847], [1.744, 8.092, -10.727], [-1.029, 7.953, -10.732], [-0.068, 2.606, -10.597], [-3.753, 5.331, -10.441], [-4.02, 2.568, -10.525], [0.103, 5.524, -10.493], [-3.946, 9.586, -10.394], [-5.882, 5.865, -9.217], [-1.98, 2.227, -9.17], [-1.867, 5.799, -9.016], [-1.932, 9.785, -9.041], [1.968, 5.853, -8.992], [1.955, 7.93, -7.724], [-5.912, 3.965, -7.654], [-1.947, 7.809, -7.634], [-5.845, 7.772, -7.641], [-1.958, 3.949, -7.52], [0.016, 7.848, -6.271], [-3.966, 3.927, -6.233], [-3.901, 7.832, -6.239], [-0.02, 0.019, -6.279], [0.042, 3.903, -6.228], [-3.921, 1.96, -4.852], [-3.921, 5.881, -4.852], [-3.921, 9.802, -4.852], [0.0, 1.96, -4.852], [0.0, 5.881, -4.852], [1.96, 5.881, -3.465], [-1.96, 1.96, -3.465], [-1.96, 5.881, -3.465], [-1.96, 9.802, -3.465], [-5.881, 5.881, -3.465], [1.96, 7.841, -2.079], [-1.96, 3.921, -2.079], [-1.96, 7.841, -2.079], [-5.881, 3.921, -2.079], [1.96, 3.921, -2.079], [-3.921, 7.841, -0.693], [0.0, 0.0, -0.693], [0.0, 3.921, -0.693], [0.0, 7.841, -0.693], [-3.921, 3.921, -0.693], [-3.921, 9.802, 0.693], [0.0, 1.96, 0.693], [0.0, 5.881, 0.693], [-3.921, 1.96, 0.693], [-3.921, 5.881, 0.693], [-1.96, 5.881, 2.079], [-1.96, 9.802, 2.079], [-5.881, 5.881, 2.079], [1.96, 5.881, 2.079], [-1.96, 1.96, 2.079], [-1.96, 7.841, 3.465], [-5.881, 3.921, 3.465], [1.96, 3.921, 3.465], [1.96, 7.841, 3.465], [-1.96, 3.921, 3.465], [0.0, 3.921, 4.852], [0.0, 7.841, 4.852], [-3.921, 3.921, 4.852], [-3.921, 7.841, 4.852], [0.0, 0.0, 4.852], [-0.047, 5.871, 6.355], [-3.873, 1.938, 6.198], [-3.912, 5.848, 6.214], [-3.894, 9.834, 6.262], [0.008, 1.99, 6.188], [-5.875, 6.037, 7.558], [-1.921, 2.005, 7.606], [-1.848, 9.508, 7.664], [2.01, 5.935, 7.72], [-2.097, 5.749, 7.754], [2.061, 7.99, 9.089], [-5.469, 7.855, 9.11], [-2.345, 3.791, 9.157], [-2.581, 7.62, 9.168], [-6.729, 4.776, 9.365], [-3.736, 10.123, 9.415], [-4.96, 2.887, 9.515], [-0.306, 8.381, 9.628], [0.096, 3.222, 9.632], [1.199, 5.106, 11.452], [-1.381, 6.484, 11.464], [-0.693, 1.193, 11.455], [-4.019, 7.755, 11.479], [-1.813, 9.097, 11.494], [-6.225, 6.404, 11.502], [-3.371, 2.501, 11.536], [0.994, 7.707, 11.52], [-1.182, 3.877, 11.521], [-5.969, 3.82, 11.653], [-3.659, 5.179, 11.793], [-4.347, 10.33, 11.864], [-0.089, 5.78, 13.705], [-5.318, 8.412, 13.726], [-2.041, 1.862, 13.729], [-2.701, 7.077, 13.736], [0.242, 3.176, 13.778], [-0.415, 8.387, 13.807], [-7.289, 4.475, 13.775], [-4.651, 3.164, 13.795], [2.167, 7.102, 13.88], [-5.009, 5.803, 13.879], [-2.351, 4.468, 13.88], [-3.002, 9.68, 13.898], [-1.715, 9.034, 16.072], [-3.679, 5.129, 16.073], [-4.34, 10.352, 16.072], [-6.304, 6.447, 16.049], [0.881, 7.739, 16.064], [-1.056, 3.822, 16.058], [-4.009, 7.74, 16.06], [-5.97, 3.822, 16.072], [1.216, 5.129, 16.044], [-0.743, 1.212, 16.041], [-1.394, 6.431, 16.053], [-3.354, 2.511, 16.052], [-2.699, 7.085, 18.36], [-4.657, 3.16, 18.314], [-5.321, 8.396, 18.347], [-7.277, 4.472, 18.3], [-0.085, 5.777, 18.353], [-2.05, 1.86, 18.284], [-4.985, 5.791, 18.318], [-3.034, 9.688, 18.339], [0.246, 3.183, 18.332], [2.19, 7.07, 18.331], [-2.361, 4.488, 18.339], [-0.422, 8.373, 18.343]]}, "structure_relaxed_in_r2scan": {"lattice_angstrom": [[3.921, 7.841, 0.0], [-7.841, 3.921, 0.0], [2.443, 0.3, 35.695]], "species": ["Ti", "Ti", "Ti", "Ti", "Ti", "Ti", "Re", "Re", "Re", "Re", "Re", "Re", "Si", "Si", "Si", "Ti", "Ti", "Re", "Re", "Ti", "Re", "Ti", "Ti", "Ti", "Ge", "Ti", "Ge", "Si", "Ge", "Si", "Ge", "Ge", "Si", "Si", "Si", "Si", "Si", "Ge", "Ge", "Ge", "Ge", "Ge", "Si", "Si", "Si", "Si", "Si", "Ge", "Ge", "Ge", "Ge", "Ge", "Si", "Si", "Si", "Si", "Si", "Ge", "Ge", "Ge", "Ge", "Ge", "Si", "Si", "Si", "Si", "Si", "Ge", "Ge", "Ge", "Ge", "Ge", "Si", "Si", "Si", "Si", "Si", "Ge", "Ge", "Ge", "Ge", "Ge", "Si", "Si", "Si", "Si", "Si", "Ge", "Ge", "Ge", "Ge", "Ge", "Si", "Si", "Si", "Si", "Si", "Ge", "Ge", "Ge", "Ge", "Ge", "Ti", "Si", "Si", "Si", "Ti", "Ti", "Ti", "Ti", "Re", "Re", "Ti", "Re", "Re", "Ti", "Si", "Si", "Re", "Re", "Re", "Re", "Ti", "Ti", "Re", "Re", "Ti", "Ti", "Ti", "Ti", "Re", "Re", "Re", "Re", "Re", "Re", "Ti", "Ti", "Ti", "Ti", "Ti", "Ti", "Re", "Re", "Re", "Re", "Re", "Re", "Ti", "Ti", "Ti", "Ti", "Ti", "Ti"], "cartesian_positions_angstrom": [[0.686, 8.776, -15.263], [3.365, 7.435, -15.193], [-1.818, 10.034, -15.231], [1.357, 3.531, -15.137], [-3.82, 6.14, -15.065], [-1.212, 4.843, -15.063], [-6.107, 4.811, -15.046], [-0.929, 2.213, -15.07], [-1.571, 7.44, -15.047], [1.079, 6.159, -15.044], [-3.501, 3.564, -15.014], [-4.157, 8.757, -14.981], [1.868, 8.183, -13.182], [-3.004, 10.644, -13.16], [-5.236, 6.874, -12.989], [0.31, 1.463, -12.976], [-0.254, 6.707, -12.912], [-0.492, 9.408, -12.816], [-2.622, 5.549, -12.742], [-2.179, 2.972, -12.795], [0.197, 4.092, -12.672], [2.46, 5.643, -12.721], [-4.811, 4.178, -12.657], [-2.85, 8.1, -12.637], [-7.023, 4.105, -10.824], [1.699, 8.096, -10.704], [-1.01, 7.939, -10.73], [-0.086, 2.553, -10.621], [-3.748, 5.344, -10.401], [-4.042, 2.542, -10.507], [0.111, 5.549, -10.501], [-3.926, 9.557, -10.39], [-5.877, 5.858, -9.198], [-1.982, 2.238, -9.151], [-1.846, 5.832, -9.006], [-1.955, 9.81, -9.004], [1.986, 5.855, -8.983], [1.951, 7.934, -7.722], [-5.902, 3.969, -7.636], [-1.954, 7.828, -7.612], [-5.854, 7.774, -7.644], [-1.958, 3.965, -7.521], [0.014, 7.847, -6.262], [-3.958, 3.925, -6.22], [-3.913, 7.834, -6.229], [-0.019, 0.024, -6.271], [0.038, 3.905, -6.222], [-3.921, 1.96, -4.852], [-3.921, 5.881, -4.852], [-3.921, 9.802, -4.852], [0.0, 1.96, -4.852], [0.0, 5.881, -4.852], [1.96, 5.881, -3.465], [-1.96, 1.96, -3.465], [-1.96, 5.881, -3.465], [-1.96, 9.802, -3.465], [-5.881, 5.881, -3.465], [1.96, 7.841, -2.079], [-1.96, 3.921, -2.079], [-1.96, 7.841, -2.079], [-5.881, 3.921, -2.079], [1.96, 3.921, -2.079], [-3.921, 7.841, -0.693], [0.0, 0.0, -0.693], [0.0, 3.921, -0.693], [0.0, 7.841, -0.693], [-3.921, 3.921, -0.693], [-3.921, 9.802, 0.693], [0.0, 1.96, 0.693], [0.0, 5.881, 0.693], [-3.921, 1.96, 0.693], [-3.921, 5.881, 0.693], [-1.96, 5.881, 2.079], [-1.96, 9.802, 2.079], [-5.881, 5.881, 2.079], [1.96, 5.881, 2.079], [-1.96, 1.96, 2.079], [-1.96, 7.841, 3.465], [-5.881, 3.921, 3.465], [1.96, 3.921, 3.465], [1.96, 7.841, 3.465], [-1.96, 3.921, 3.465], [0.0, 3.921, 4.852], [0.0, 7.841, 4.852], [-3.921, 3.921, 4.852], [-3.921, 7.841, 4.852], [0.0, 0.0, 4.852], [-0.048, 5.874, 6.345], [-3.871, 1.937, 6.185], [-3.926, 5.851, 6.216], [-3.869, 9.83, 6.278], [0.011, 1.993, 6.182], [-5.887, 6.063, 7.562], [-1.922, 1.986, 7.578], [-1.806, 9.45, 7.658], [2.002, 5.958, 7.684], [-2.093, 5.73, 7.739], [2.126, 7.978, 9.084], [-5.471, 7.872, 9.125], [-2.37, 3.76, 9.142], [-2.594, 7.599, 9.187], [-6.734, 4.794, 9.388], [-3.687, 10.065, 9.407], [-4.982, 2.857, 9.515], [-0.285, 8.346, 9.624], [0.077, 3.287, 9.646], [1.182, 5.12, 11.425], [-1.377, 6.487, 11.455], [-0.689, 1.224, 11.472], [-4.038, 7.761, 11.484], [-1.819, 9.096, 11.478], [-6.228, 6.411, 11.497], [-3.388, 2.486, 11.53], [1.017, 7.72, 11.501], [-1.222, 3.891, 11.506], [-5.986, 3.816, 11.669], [-3.67, 5.187, 11.773], [-4.362, 10.347, 11.842], [-0.089, 5.782, 13.723], [-5.313, 8.428, 13.737], [-2.046, 1.87, 13.746], [-2.707, 7.073, 13.745], [0.242, 3.185, 13.764], [-0.418, 8.381, 13.788], [-7.299, 4.471, 13.787], [-4.655, 3.171, 13.804], [2.167, 7.105, 13.87], [-5.014, 5.804, 13.876], [-2.358, 4.476, 13.874], [-3.002, 9.678, 13.882], [-1.716, 9.038, 16.081], [-3.681, 5.135, 16.087], [-4.343, 10.352, 16.075], [-6.303, 6.45, 16.051], [0.877, 7.744, 16.066], [-1.055, 3.828, 16.058], [-4.007, 7.744, 16.068], [-5.973, 3.824, 16.077], [1.216, 5.13, 16.041], [-0.746, 1.216, 16.041], [-1.395, 6.436, 16.05], [-3.359, 2.52, 16.055], [-2.698, 7.092, 18.366], [-4.658, 3.167, 18.328], [-5.324, 8.403, 18.35], [-7.281, 4.479, 18.304], [-0.084, 5.783, 18.352], [-2.052, 1.865, 18.28], [-4.985, 5.793, 18.337], [-3.037, 9.695, 18.356], [0.244, 3.191, 18.327], [2.187, 7.073, 18.331], [-2.36, 4.5, 18.343], [-0.427, 8.381, 18.35]]}}], "notes_on_the_results": {"notes": ["in all of its cells the two crystals have mixed, so the interface isn't abrupt: the barrier there is that of the mixed layer found, and not of the contact's own crystal and face, and the interface energy includes the heat of that reaction, as far as this thin cell and short search let it go", "the search could add or remove atoms at the chemical potentials given, as if from a reservoir, and the interface energy includes what that gained; had the two crystals been their only source, with pure elements left over, the same cells would give 0.74 J/m², or less if those elements reacted in turn"]}, "run_times": ["structure search with the learned potential PET-MAD, 3 runs (154 to 164 atoms): 753 to 920 s each on 16 vCPUs (AMD EPYC).", "r²SCAN relaxation in our DFT code, 2 runs (154 to 155 atoms): 313 to 570 s each on 16 vCPUs (AMD EPYC, Intel Xeon).", "r²SCAN single point in our DFT code (155 atoms): 1,190 s on 16 vCPUs (AMD EPYC).", "r²SCAN single point in our DFT code (154 atoms): 275 s on 16 vCPUs (AMD EPYC)."]}